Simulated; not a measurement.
{"formula": "SrY2O4", "space_group": "Fd-3m", "property": "point defect", "of": {"defect": "interstitial Y"}, "method": {"name": "r²SCAN supercell at one k-point, searched from several starting structures in PBEsol, corrected for its size, and set against HSE06's band edges", "program": "VASP 6.6.1, with our DFT code for the band edges and the permittivity, and pydefect 0.10.1 for the correction"}, "notes": ["The remaining notes are on the crystal's structure and ground state.", "The gap in r²SCAN is typically 20 to 30% too narrow, by our tests."], "caution": "Some of these results are doubtful; see the notes after them.", "values": {"host_band_gap_eV": 5.28, "stable_charges": [3, 2, 1, 0], "further_charges_may_be_stable": true, "transition_levels": [{"charges": "+3/+2", "above_valence_band_eV": 4.25, "below_conduction_band_eV": 1.03}, {"charges": "+2/+1", "above_valence_band_eV": 4.98, "below_conduction_band_eV": 0.29}, {"charges": "+1/0", "above_valence_band_eV": null, "below_conduction_band_eV": null}], "formation_energy_with_fermi_level_at_valence_band_top_eV": {"+3": -8.49, "+2": -4.25, "+1": 0.74, "0": null, "-1": 11.85}, "formation_energy_with_fermi_level_in_mid_gap_eV": -0.58, "growth_for_these_energies": {"favours_the_defect": "most", "chemical_potentials_from_elements_at_0_K_eV": {"Y": -0.75}, "in_equilibrium_with": ["the phases into which the crystal would decompose, in its place", "elemental Sr", "solid SrO from the Materials Project", "solid Y₂O₃ from the Materials Project"]}, "opposite_growth": {"chemical_potentials_from_elements_at_0_K_eV": {"Y": -8.03}, "in_equilibrium_with": ["the phases into which the crystal would decompose, in its place", "O₂ gas at 1000 K and 1 bar", "solid Y₂O₃ from the Materials Project"], "adds_to_formation_energy_eV": 7.28}, "unpaired_electrons": {"+3": 0, "+2": 1, "+1": 0}, "capture_of_a_carrier": {"charge_before": 2, "captures": "hole", "zero_phonon_line_eV": 4.25, "relaxation_energy_eV": 0.8, "mean_phonon_energy_meV": 55, "huang_rhys_factor": 14.4, "classical_barrier_to_nonradiative_capture_eV": 3.75, "emission_peak_if_radiative_eV": 3.45, "emission_width_at_300_K_eV": 0.56}}, "structure": {"origin_choice": 2, "cell": {"a": 9.78}, "sites": [["Sr", "8a", 0.125, 0.125, 0.125], ["Y", "16d", 0.5, 0.5, 0.5], ["O", "32e", 0.2669, 0.2669, 0.2669]], "relaxed_in": "r²SCAN", "starting_structure": "a calculated one from the Open Quantum Materials Database"}, "ground_state": {"method": "r²SCAN", "program": "our DFT code", "energy_above_hull_meV_per_atom": 26, "magnetic_order": "none"}, "notes_on_the_results": {"notes": ["Charges from +3 to −3 were calculated, in a supercell of 56 atoms whose images lie 9.8 Å apart. There, at one mean-value k-point, away from Γ, VASP relaxed 21 defect structures with PBEsol, and then, with r²SCAN, the best at each charge that the defect held. A relaxation stops, often at its first step in the second functional, once it is predicted to gain under 4 meV more in the first or 8 meV in the second, and that gain is counted. One that runs out of steps may have up to 50 meV left. The size correction (after Kumagai and Oba) uses a static permittivity of 13.0.", "Aligned by the mean electrostatic potential, HSE06's valence-band top lies 0.72 eV below r²SCAN's, and its conduction-band bottom 0.19 eV above r²SCAN's, whose gap is 4.36 eV with the supercell's settings. Unless it is said below, a deep level stays put while those edges move, so its depth changes by that edge's shift.", "The level (+1/0) isn't settled: at a charge of 0, its electron might trap itself in so polar a crystal, and no distortion that would trap it was calculated. It isn't known whether the defect can turn negative.", "At a charge of +3, it has 6 O at 2.18 to 2.53 Å, and one Sr atom has moved 1.7 Å away from it. At a charge of +2, with one unpaired electron and 58% of the atoms' spin on one Y, it has 6 O at 2.23 to 2.61 Å, and one Sr atom has moved 1.6 Å away from it. At a charge of +1, it has 6 O at 2.22 to 2.54 Å, and one Sr atom has moved 1.6 Å away from it.", "At a charge of −1 it or the atoms near it can rearrange, but the best such structure that was found misses being stable by 0.60 eV where it comes nearest: it has 6 O at 2.58 to 2.63 Å and 2 Sr at 2.61 Å.", "These energies put the crystal 16 meV per atom above its competing phases of other formulas, which is within the functional's error, so it is taken as level with them, which narrows the chemical potentials' range or fixes them. From its element at 0 K, whatever else that would form, it costs 0.75 eV less.", "At a charge of +2 the defect can capture a hole from the valence-band top, which frees 4.25 eV. The atoms then move, by 2.3 amu^½ Å in mass-weighted distance, and give 0.80 eV to phonons, so the emission peaks at 3.45 eV. Of that relaxation, 0.40 eV is the correction for the cell's size, mostly for the ions' polarisation beyond it. The motion and its forces are only those within the cell. By the forces that set off that motion, the phonons' mean energy is 55 meV, and so the Huang–Rhys factor is 14. That makes the band 0.49 eV wide at half its height in the cold, and 0.56 eV at 300 K. The two states' parabolas cross 3.7 eV up, which is the classical barrier to capture without light. Any error in HSE06's gap passes into these energies. Stiff modes rule the phonons' mean energy, so the Huang–Rhys factor is a lower bound. The hole is taken from its band's edge, though by this method it first traps itself in this crystal, by 0.41 eV, which would lower the zero-phonon line by as much. In our tests in GaN, this method's emission peaks were 0.15 to 0.9 eV too low.", "These further numbers aren't settled. By r²SCAN's own states, at +3, +2, +1, 0, −1, −2 and −3, (+1/0) lies 0.37 eV inside the conduction band. A carrier in a wide orbital is counted from its band edge there, and moves with it from r²SCAN to HSE06. The energy of so spread an electron depends on the cell. At its one k-point, the perfect crystal's lowest empty level lies 0.49 eV above the conduction-band bottom.", "These numbers aren't settled, and are only for information. With the Fermi level at the valence-band top, the formation energy came out at 5.97 eV or less at a charge of 0. A bound isn't a run's energy, but that of the next charge with a weakly bound carrier added.", "With the Fermi level at the valence-band top, the formation energy is 17.68 eV at a charge of −2 and 23.75 eV at −3. By these runs those charges are never stable, and in a larger cell the defect may not keep them.", "O₂ is taken as no richer than at 1000 K and 1 bar, and all else is at 0 K. With the Fermi level less than 2.83 eV above the valence-band top its energy is below zero, so it would form until it had pushed the Fermi level back.", "The size correction reaches 1.7 eV, so the energy at a charge of +3 is less sure. Each charge's spin was chosen at a k-point that splits degenerate levels, and in PBEsol unless another came close there, so a higher one may be the true one. Only its likeliest places were calculated, so a lower one may have been missed. Only the nearest neighbours are listed, so longer bonds may be left out. Where Y has a partly filled d shell, its levels are less sure, since r²SCAN misplaces such a shell. HSE06 often makes so wide a gap too narrow, by a few tenths of an eV or, in the widest, by over 2 eV, so levels may lie further from one edge or both than is given, and one just inside the true gap may be missed. The edges' error also passes into the formation energies of charged states, and of those with a shallow or localised carrier.", "The remaining notes are on the crystal's structure and ground state.", "The crystal lies 26 meV per atom above another structure of this formula, a measured one (COD 2002282) in space group Pnma."], "on_the_method": {"known_error": "This sort of defect wasn't checked systematically, but donors' levels deeper than 0.1 eV were 0.4 eV from measured ones on average, and anion vacancies' 0.6 eV; formation energies were 0.5 eV off for Schottky and Frenkel pairs, nearly all in halides, and a like calculation of neutral oxygen vacancies was 0.8 eV off."}}, "run_times": {"this_property": ["Our DFT code, r²SCAN single point (14 atoms, 4×4×4 k-mesh): 7 s on 4 vCPUs (AMD EPYC).", "Our DFT code, HSE06 single point with band energies (14 atoms, 3×3×3 k-mesh, bands at 1 k-point): 18 s on 16 vCPUs (AMD EPYC).", "Our DFT code, r²SCAN single point with band energies (14 atoms, 5×5×5 k-mesh, bands at 4 k-points): 9 s on 4 vCPUs (AMD EPYC).", "Our DFT code, r²SCAN DFPT Γ-point phonons, permittivity and Born charges with their ground state (14 atoms, 4×4×4 k-mesh, further k-points of its own for the field's response): 29 s on 16 vCPUs (AMD EPYC).", "pydefect, finite-size charge corrections, 27 runs: 2 to 3 s each on 4 vCPUs, summing to 56 s.", "Its runs, timed or not, include those on the perfect crystal, and any on an element, but not those behind its hull of competing phases."]}}